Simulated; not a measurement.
{"formula": "Ag3Zn5", "space_group": "Cmmm", "property": "plasma frequency and Fermi velocity", "method": {"name": "r²SCAN", "program": "The DFT code and BoltzTraP2 26.3.1", "known_error": "In our tests on 28 metals, its plasma frequencies missed the measured ones by 13% in the median and were mostly too high, most of all in the magnets Fe and FeSn, at 1.7 and 2.6 times the measured."}, "notes": ["BoltzTraP2 interpolated the bands from 1863 irreducible k-points. The sums over the Fermi surface are at 300 K, without spin–orbit coupling. The plasma frequency is Drude's, unscreened. All electrons are taken to have one mean free path λ, which isn't calculated. Correlations that make electrons heavier are left out."], "structure": {"cell": {"a": 7.614, "b": 7.983, "c": 3.998}, "sites": [["Ag", "2a", 0, 0, 0], ["Ag", "4j", 0, 0.2604, 0.5], ["Zn", "2b", 0.5, 0, 0], ["Zn", "4e", 0.25, 0.25, 0], ["Zn", "4h", 0.2457, 0, 0.5]], "relaxed_in": "r²SCAN", "starting_structure": "a calculated one from the Alexandria database"}, "values": {"plasma_frequency_eV": 8.89, "rms_fermi_velocity_1e5_m_per_s": 14.3, "resistivity_times_mean_free_path_1e-16_ohm_m2": 9.09, "lowest_plasma_frequency_eV": 8.58, "highest_plasma_frequency_eV": 9.06, "resistivity_times_mean_free_path_along_best_axis_1e-16_ohm_m2": 8.75, "resistivity_times_mean_free_path_along_worst_axis_1e-16_ohm_m2": 9.67}, "ground_state": {"method": "r²SCAN", "program": "dft", "energy_above_hull_meV_per_atom": 35, "magnetic_order": "none"}, "notes_on_the_results": {"notes": ["The plasma frequency is 9.06 eV along a, 9.02 along c and 8.58 along b, with a root mean square of 8.89. On their own k-mesh, these sums have 0.22 states per eV and atom at the Fermi level.", "The resistivity times λ is 8.75 × 10⁻¹⁶ Ω m² along a, 8.91 along c and 9.67 along b, with a harmonic mean of 9.09."]}, "run_times": {"this_property": ["r²SCAN single point with band energies (8 atoms, 350 k-points, bands at 112 k-points): 16 s on 4 vCPUs (Intel Xeon).", "r²SCAN single point with band energies, 7 runs (8 atoms, 350 k-points): from 8 s (bands at 283 k-points) to 17 s (bands at 931 k-points) on 16 vCPUs (AMD EPYC), summing to 88 s.", "BoltzTraP2, band interpolation and Boltzmann transport, 4 runs (8 atoms, 4 bands): from 10 s (112 irreducible k-points) to 27 s (1,863 irreducible k-points) on 4 vCPUs (AMD EPYC), summing to 59 s.", "Together these used 28 vCPU-minutes."]}}